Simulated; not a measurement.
{"formula": "Sc2RhPd", "space_group": "Fm-3m", "property": "plasma frequency and Fermi velocity", "method": {"name": "r²SCAN", "program": "The DFT code and BoltzTraP2 26.3.1", "known_error": "In our tests on 28 metals, its plasma frequencies missed the measured ones by 13% in the median and were mostly too high, most of all in the magnets Fe and FeSn, at 1.7 and 2.6 times the measured."}, "notes": ["BoltzTraP2 interpolated the bands from 256 irreducible k-points. The sums over the Fermi surface are at 300 K, without spin–orbit coupling. The plasma frequency is Drude's, unscreened. All electrons are taken to have one mean free path λ, which isn't calculated. Correlations that make electrons heavier are left out."], "structure": {"cell": {"a": 6.504}, "sites": [["Sc", "8c", 0.25, 0.25, 0.25], ["Rh", "4a", 0, 0, 0], ["Pd", "4b", 0.5, 0.5, 0.5]], "relaxed_in": "r²SCAN", "starting_structure": "a calculated one from the Alexandria database"}, "values": {"plasma_frequency_eV": 5.85, "rms_fermi_velocity_1e5_m_per_s": 6.48, "resistivity_times_mean_free_path_1e-16_ohm_m2": 9.66}, "ground_state": {"method": "r²SCAN", "program": "dft", "energy_above_hull_meV_per_atom": 16, "magnetic_order": "none"}, "notes_on_the_results": {"notes": ["On their own k-mesh, these sums have 0.54 states per eV and atom at the Fermi level.", "The remaining notes are on the crystal's structure and ground state.", "Another structure of this formula, one from OQMD in space group P4/mmm, lies 9 meV per atom below the crystal."]}, "run_times": {"this_property": ["r²SCAN single point with band energies, 5 runs (4 atoms, 9×9×9 k-mesh): from 6 s (bands at 45 k-points) to 11 s (bands at 320 k-points) on 4 vCPUs (AMD EPYC), summing to 43 s.", "BoltzTraP2, band interpolation and Boltzmann transport, 3 runs (4 atoms, 4 bands): from 7 s (104 irreducible k-points) to 10 s (256 irreducible k-points) on 4 vCPUs (AMD EPYC), summing to 26 s.", "Together these used 4.6 vCPU-minutes."]}}